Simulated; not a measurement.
{"fragment": "NH2", "formula": "H2N", "covered_by": "acac*, 3 in the cell, or 1.6 a nm²", "abbreviations": {"acac": "acetylacetonate, C5H7O2"}, "face": "Ir(211)", "about": "Part of a network of reactions for the thermal atomic layer deposition of Ir on itself. The slab was cut from the crystal at rev-vdW-DF2's lattice (a = 3.859 Å), and is 8.5 Å thick, with its lowest 50% of atoms held. It has (111) terraces three atoms wide, between (100) steps. In rev-vdW-DF2's tests of this slab with Cl, CO and an adatom, a finer k-mesh than the energies' moved an energy of adsorption by up to 0.008 eV (0.4%), a wider cell (where the site was the same) by 0.009 eV (0.5%), and more held layers by 0.02 eV (1.2%), where the percentages are of those energies' mean size.", "method": "Plane-wave PAW DFT in our DFT code. rev-vdW-DF2 made the structures and vibrations, from starts that learned potentials proposed, and r²SCAN+rVV10, optB88-vdW and RPBE are single points on those structures. optB88-vdW is close kin to rev-vdW-DF2, so their agreement shows little. RPBE has no dispersion, so it binds large fragments too weakly, to the slab and to each other. A star marks what is adsorbed. Energies are electronic, with no zero-point energy unless they say so. PET-MAD ran with D3 dispersion. The slab is Ir120, with its lowest 60 atoms held, in a cell of 1.82 nm² by 27.5 Å, with a dipole correction. Its k-mesh is 2×2 shifted for structures and 2×2 shifted for energies, which are extrapolated from a Gaussian smearing of 0.2 eV. Each energy had a search for lower electronic states. rev-vdW-DF2's also tested for a magnet, and the other methods have spin only where it found one. In a bond or a structure the slab's atoms are marked (s) and the layer's (l), and z is from the slab's highest atom under the layer alone. Atoms count as bonded within 1.22 times the sum of their covalent radii plus 0.1 Å, and hollows of different stacking aren't told apart. Wavenumbers are with the slab held still, so by the reduced mass the stretch of a bond to one of its atoms is too low, by up to about half where that atom is much the lighter. The layer is held still too, so the stretch of a heavy atom's bond to one of its light atoms can be several times too low. The layer's copies are spectators, and whatever the equation names is added to them. Every structure has that same count, which stay whole on the slab but are arranged anew, and its energy is taken against the layer alone, as its own search arranged it, which needn't be the lowest way. What is added can squeeze the spectators into the rest of a small cell, which can cost more than on a wide face at this coverage. Only a metal atom that is added, bare or in a complex, may bond to spectators, and not if one of its ligands is their like. Any other bond to one counts as another species, and so as another step. Whether such a layer would form, or last at a process's temperature, isn't tested here.", "the_layer_alone_in_rev-vdW-DF2": {"copies_by_their_bonds": {"C to 1 Ir (×2); O to 1 Ir (×2)": 2, "C to 1 Ir (×3); O to 1 Ir (×2)": 1}}, "known_errors": ["Against 9 binding energies of H, O and small molecules on Ru, Rh and Ir, derived from measurements, the mean absolute error was 0.33 eV (29% of the mean size) in rev-vdW-DF2, 0.49 (43%) in r²SCAN+rVV10, 0.33 (29%) in optB88-vdW and 0.29 (25%) in RPBE. In rev-vdW-DF2, all of them were too strong. RPBE's error is mostly that of NH₃ and two alkanes, which it binds too weakly or not at all. In rev-vdW-DF2, 7 differences between them of over 0.2 eV (0.61 on average) were 25% off, and 100% had the right sign. So rev-vdW-DF2 missed our pass mark (0.2 eV and 25%, with differences under 50% off and 85% right in sign). Trends between faces are barely tested. No measured case had a halogen, a precursor or a large ligand, or was on Mo or a compound.", "That check is of clean faces. Among spectators only two values were checked, water's binding among O on Ru and CO's barrier to burning among O on Rh (with 0.44 of a layer, against the measured 0.5), and the mean absolute error was 0.18 eV (20% of the mean size) in rev-vdW-DF2, 0.33 (37%) in r²SCAN+rVV10, 0.18 (21%) in optB88-vdW and 0.27 (30%) in RPBE. These are too few for a pass.", "A lower arrangement may exist. A fragment that is no step's reactant has seldom had such a start.", "Of 161 random states and tops on covered faces, a search twice as long from another seed found one lower by over 0.1 eV for 29 (18%), by 1.12 eV at most, and only a higher one for 25. It found one for 1 of the 2 that had none.", "In 14 random cases with no spin in the narrower cells, VASP's r²SCAN+rVV10 gave the saddles' heights over their two ends within 0.008 eV of this program's on average (1.0% of their mean size), and 0.04 eV at worst."], "search": "The learned potential PET-MAD relaxed 66 starts, and then 32 changes to the lowest. Some were set aside, as a spectator broke up (7 starts); it bonded to a spectator (1 start). Another learned potential relaxed the lowest again. DFT relaxed 4 of the proposed structures.", "reaction": "NH3(g) → NH2* + 0.5 H2(g)", "its_energy_eV": {"covered": {"rev-vdW-DF2": -1.15, "r²SCAN+rVV10": -1.27, "optB88-vdW": -1.14, "RPBE": -0.66, "range": "0.61 eV, 58% of their mean size (0.13 eV without RPBE)", "signs": "agree"}, "clean": {"rev-vdW-DF2": -1.3, "r²SCAN+rVV10": -1.43, "optB88-vdW": -1.29, "RPBE": -0.83}}, "rise_from_the_clean_face_eV": {"rev-vdW-DF2": 0.15, "r²SCAN+rVV10": 0.16, "optB88-vdW": 0.14, "RPBE": 0.17, "range": "0.03 eV, 19% of their mean size (0.02 eV without RPBE)", "signs": "agree"}, "in_rev-vdW-DF2": {"bonded": "N to 2 Ir", "bonded_on_the_clean_face": "N to 2 Ir", "bonds_to_the_slab_Å": {"N1–Ir(s)": [2.08, 2.09]}, "own_bonds_Å": {"N1–H2": 1.02, "N1–H3": 1.02}, "bader_charge_e": -0.24, "bader_charges_e": {"N1": -1.0, "H2": 0.39, "H3": 0.38}, "work_function_eV": {"the_layer_alone": 4.23, "with_it": 4.04}, "wavenumbers_cm-1": "84 344 508 677 735 782 1490 3358 3453", "to_the_nearest_spectators_Å": ["H2–O(l) 3.85", "H2–H(l) 4.31", "N1–O(l) 4.48"], "structure_Å": "N1 0.00 0.00 1.50; H2 0.94 0.20 1.84; H3 -0.65 -0.12 2.28; Ir(s) -0.67 1.24 -0.04; Ir(s) -0.13 -1.40 -0.04; O(l) 2.93 3.46 1.32; H(l) 4.36 -2.41 2.17; O(l) 0.33 -4.43 2.04"}, "notes": ["Some of the clean face's values are from a cell of another width."], "run_times": ["a search for a fragment's layers with the learned potential PET-MAD (260 atoms): 10,130 s on 16 vCPUs (AMD EPYC).", "anneals by molecular dynamics, and relaxations with a learned potential, and not DFT (162 atoms): 131 s on one shared H100.", "relaxations with a learned potential, and not DFT, 2 runs (162 to 165 atoms): 2 s each on one shared H100.", "rev-vdW-DF2 relaxation of a slab in our DFT code, 8 runs (162 to 165 atoms): 926 to 2,916 s each on 16 vCPUs (AMD EPYC, Intel Xeon).", "rev-vdW-DF2 single point on a slab in our DFT code, with a search for lower electronic states, 4 runs (162 to 165 atoms): 196 to 1,807 s each on 16 vCPUs (AMD EPYC, Intel Xeon).", "a search for a fragment's poses with the learned potential PET-MAD (123 atoms): 197 s on 16 vCPUs (AMD EPYC).", "a search for a fragment's poses among spectators with the learned potential PET-MAD (165 atoms): 930 s on 16 vCPUs (Intel Xeon).", "r²SCAN+rVV10 single point on a slab in our DFT code, with a search for lower electronic states, 2 runs (162 to 165 atoms): 250 to 373 s each on 16 vCPUs (AMD EPYC).", "optB88-vdW single point on a slab in our DFT code, with a search for lower electronic states, 2 runs (162 to 165 atoms): 96 to 160 s each on 16 vCPUs (AMD EPYC).", "RPBE single point on a slab in our DFT code, with a search for lower electronic states, 2 runs (162 to 165 atoms): 88 to 193 s each on 16 vCPUs (AMD EPYC, Intel Xeon).", "rev-vdW-DF2 force constants of an adsorbate by finite differences in our DFT code (165 atoms): 1,109 s on 16 vCPUs (AMD EPYC)."]}